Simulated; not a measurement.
{"formula": "MnNi14Ge", "space_group": "P4/mmm", "property": "magnetic ground state among collinear orders", "method": {"name": "r²SCAN", "program": "dft", "known_error": "On metals of V to Ni other than oxides and halides in our tests, it told rightly whether a magnet has a net moment or is an antiferromagnet in 82 of 96, made strong magnets' net moments 14% too large on average, and gave moments to 13 of 22 that have no magnetic order. Its competing phases and elements may have used any of our builds. Put on one zero, their energies agreed within 0.13 meV per atom in nine of ten, but about one magnetic run in fifty ended in another state."}, "notes": ["The moments are spins alone, and a site's is that within a sphere whose radius is about 0.4 of its atom's shortest bond.", "A label such as Ni1 counts that element's sites, in the structure's order.", "Moments that are too large can reverse the polarisation's sign, as they do in iron.", "In our tests r²SCAN made most magnetic metals' net moments too large, a few by over half. A weak moment can be several times too large, and even a large one may not be real."], "caution": "Some of these results are doubtful; see the notes after them.", "values": {"magnetic_order": "ferromagnetic", "kind_of_order_is_decided_in_this_method": true, "net_moment_μB_per_formula_unit": 12.41, "magnetisation_T": 0.83, "site_moments_μB": {"Mn": 3.54, "Ni1": 0.82, "Ni2": 0.78, "Ni3": 0.79, "Ni4": 0.54, "Ni5": 0.68}, "spin_polarisation_at_fermi_level_percent": -71, "list_of_orders": [{"order": "parallel spins", "energy_meV_per_magnetic_atom": 0}, {"order": "spins opposed in none of the Mn–Mn pairs at 4.97 Å and 1/6 at 7.03 Å", "energy_meV_per_magnetic_atom": 18.3}, {"order": "parallel spins on Mn with Ni1, Ni2, Ni3 and Ni5 opposed", "energy_meV_per_magnetic_atom": 33}, {"order": "spins opposed in none of the Mn–Mn pairs at 4.97 Å and 1/3 at 7.03 Å", "energy_meV_per_magnetic_atom": 34}, {"order": "spins opposed in all of the Mn–Mn pairs at 4.97 Å and none at 7.03 Å", "energy_meV_per_magnetic_atom": 64}]}, "structure": {"cell": {"a": 4.967, "c": 7.033}, "sites": [["Mn", "1a", 0, 0, 0], ["Ni", "1b", 0, 0, 0.5], ["Ni", "1d", 0.5, 0.5, 0.5], ["Ni", "2e", 0, 0.5, 0.5], ["Ni", "2f", 0, 0.5, 0], ["Ni", "8r", 0.2506, 0.2506, 0.2555], ["Ge", "1c", 0.5, 0.5, 0]], "relaxed_in": "r²SCAN", "starting_structure": "a calculated one from the Alexandria database"}, "ground_state": {"method": "r²SCAN", "program": "dft", "energy_above_hull_meV_per_atom": 31}, "notes_on_the_results": {"notes": ["By their coarse meshes of k-points, the list's energies can be several meV off.", "The polarisation is averaged over about 0.1 eV, and is negative since it favours the minority spin.", "This is the lowest state found from eight collinear starts. The list's distances and energies, per Mn or Ni atom, are from rougher runs with fewer k-points, on the structure relaxed from parallel spins. With the two compared states relaxed and with the full k-points, the best other state (spins opposed in none of the pairs at 4.97 Å and 1/3 at 7.03 Å) lies 16.7 meV per Mn or Ni atom higher. The list leaves out further states, from +38 up."]}}